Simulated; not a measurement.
{"formula": "Sr2Pd5Cu2Bi", "space_group": "P4/mbm", "property": "orbital make-up of the electronic states", "method": {"name": "r²SCAN, with Löwdin's projections of the states", "program": "our DFT code", "known_error": "In our tests on 61 crystals, our DFT code and VASP agreed within 0.05 eV on a centre and 1 point on a share nine times in ten, but another choice of orbitals often changes a share by 10 to 60% of itself, and typically moves a centre by 0.1 eV, or by 0.3 for an early metal's d and 0.7 for a metal's p."}, "notes": ["Our DFT code projects the states on free atoms' orbitals, made orthogonal by Löwdin's method, and our own script averages over energy, so counts and shares are approximate.", "A shell's centre is the mean energy of the middle 80% of its filled states, over all its element's atoms, and its marks are the means around their 10% and 90% points. Its count includes its share of the bonds, so a formally empty shell has one too.", "Energies are from the Fermi level, and states are counted down to −12 eV, or −17 for Bi 6s and Bi 6p. A shell may have gaps between its marks, so its centre is a mean and needn't be a level. Weight in a distant band can pull a mark far out, and the centre too.", "Densities of states are of both spins, and are converged to about 5%, except beside narrow peaks and in dips. Those at the Fermi level are averaged over about 0.1 eV, so beside a steep edge they take in its tail.", "The rest of the states lies in shells that aren't named, such as most elements' outer s, or in no orbital, as between the atoms. Most metals' empty p shells aren't projected on, so their neighbours' counts and shares take in part of that weight.", "The empty d shell of Sr is projected on for the shares, and not for the counts.", "The d shell of Sr is wide enough to take in part of the neighbours' states, so its weight at the Fermi level can be too high.", "These states are calculated without spin–orbit coupling, which would split Bi 6p."], "structure": {"cell": {"a": 9.877, "c": 3.857}, "sites": [["Sr", "4g", 0.176, 0.676, 0], ["Pd", "2c", 0, 0.5, 0.5], ["Pd", "8j", 0.0658, 0.217, 0.5], ["Cu", "4g", 0.379, 0.879, 0], ["Bi", "2a", 0, 0, 0]], "relaxed_in": "r²SCAN", "starting_structure": "a calculated one from the Alexandria database"}, "values": {"filled_shells": {"Pd 4d": {"electrons_per_atom": 9.5, "centre_eV": -2.66, "lower_mark_eV": -4.1, "upper_mark_eV": -1.3}, "Cu 3d": {"electrons_per_atom": 9.8, "centre_eV": -2.63, "lower_mark_eV": -3.9, "upper_mark_eV": -1.4}, "Bi 6s": {"electrons_per_atom": 1.8, "centre_eV": -11.1, "lower_mark_eV": -11.7, "upper_mark_eV": -5.6}, "Bi 6p": {"electrons_per_atom": 3.6, "centre_eV": -2.99, "lower_mark_eV": -5.0, "upper_mark_eV": -0.5}}, "states_at_the_fermi_level_per_eV_per_atom": 0.2, "mean_states_per_eV_per_atom_in_ranges_from_the_fermi_level": {"−1.5 to 0 eV": 0.67, "−0.3 to 0 eV": 0.24, "0 to 0.3 eV": 0.23, "0 to 1.5 eV": 0.28}, "shares_at_the_fermi_level_percent": {"Pd 4d": 36, "Bi 6p": 22, "Sr 4d": 10, "Cu 3d": 6, "Bi 6s": 2, "the rest": 23}, "states_at_the_fermi_level_per_eV_per_atom_of_its_element": {"Sr 4d": 0.11, "Pd 4d": 0.15, "Cu 3d": 0.061, "Bi 6s": 0.048, "Bi 6p": 0.45}}, "ground_state": {"method": "r²SCAN", "program": "our DFT code", "energy_above_hull_meV_per_atom": 18, "magnetic_order": "none"}, "notes_on_the_results": {"notes": ["Within 1.5 eV of the Fermi level the density of states, per eV and atom and averaged over about 0.1 eV, is highest (1.66) at the lower end of that range. Within 1.5 eV of the Fermi level it is lowest (0.17) at +0.85 eV."]}, "run_times": {"this_property": ["Our DFT code, r²SCAN single point with density of states, 2 runs (20 atoms, 144 k-points, 833-point k-mesh for the density of states): 35 s to 2.0 min each on 16 vCPUs.", "Of these, the runs added for the analysis of the shells (methods run: r²SCAN) used 9.3 vCPU-minutes.", "Of these, the runs added for the analysis of the Fermi level (methods run: r²SCAN) used 32 vCPU-minutes.", "A calculation may also rest on runs that weren't added for it."]}}